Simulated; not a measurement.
{"formula": "TmCr4Al8", "space_group": "I4/mmm", "property": "surface energy and work function", "of": {"face": "(1 0 0)", "terminations": ["Al, with Al at 0.65 Å and 4 Cr at 0.88 Å beneath it as cut", "TmAl4, with Al at 1.37 Å beneath it as cut"]}, "method": {"name": "r²SCAN on a slab", "program": "our DFT code", "known_error": "In our r²SCAN tests on four faces of Fe and Ni, work functions were 0.25 to 1.0 eV too low, and Fe's mean surface energy matched measurement; other magnets' are untested."}, "notes": ["The slab was started in the crystal's magnetic order, and no other was tried at the face.", "The surface stress is rough: in our test on one face of a metal, it went from 0.8 to 1.9 N/m with the mesh and the thickness.", "The moments are sizes, for each element's outermost atoms, however deep those lie. Each is within a sphere whose radius is about 0.4 of its atom's shortest bond, so a change in that bond at the face changes the value by that alone.", "The cut breaks 23.7 Al–Al (2.73 to 3.23 Å), 17.2 Cr–Al (2.60 to 2.74 Å), 8.6 Tm–Cr (3.43 Å) and 6.5 Tm–Al (3.12 to 3.28 Å) bonds per nm², for the two new faces together.", "The slab's two sides differ, so its energy and stress are their means, and any pair of numbers is in the order of the terminations.", "The slab is bare and stoichiometric. A learned potential (PET-OMat) chose its cut and starting positions, from which r²SCAN relaxed it, with its middle held. A reconstruction may have been missed, and no other thickness was tried.", "The remaining notes are on the crystal's structure and ground state.", "Tm is calculated as trivalent, with its 4f electrons held in the core, so their moment and levels are left out. Its PAW file is pslibrary's, regenerated with an added f projector that was set by agreement with VASP.", "r²SCAN puts the magnetic metals Cr, Fe and Co too low in energy beside many of their compounds, so one that has been made can seem unstable, most of all where that element is among its competing phases.", "r²SCAN can give a metal moments that are too large, or that the real one lacks, and can choose the wrong order."], "values": {"mean_surface_energy_J_per_m2": 1.51, "work_function_eV": [4.56, 4.34], "mean_tensile_surface_stress_averaged_over_directions_N_per_m": 0.9, "outer_atoms_move_out_from_slab_middle_A": [{"Al": -0.09}, {"Al": 0.05, "Tm": -0.14}], "moment_within_spheres_of_topmost_atoms_μB": [{"Cr": 3.15}, {"Cr": 2.85}], "their_moment_within_spheres_in_the_crystal_μB": [{"Cr": 2.86}, {"Cr": 2.86}]}, "structure": {"cell": {"a": 8.976, "c": 5.179}, "sites": [["Tm", "2a", 0, 0, 0], ["Cr", "8f", 0.25, 0.25, 0.25], ["Al", "8i", 0.3479, 0, 0], ["Al", "8j", 0.2754, 0.5, 0]], "relaxed_in": "r²SCAN", "starting_structure": "a calculated one from the Materials Project", "slab": {"atoms": 52, "thickness_A": 18.0, "surface_cell": {"a": 5.18, "b": 8.98, "gamma": 90.0}}}, "ground_state": {"method": "r²SCAN", "program": "our DFT code", "energy_above_hull_meV_per_atom": 2, "magnetic_order_without_4f_moments": "antiferromagnetic"}, "run_times": {"this_property": ["The learned potential PET-OMat, first guess at the structure, which DFT may not use (26 atoms): 11 s on 4 vCPUs (Intel Xeon).", "The learned potential PET-OMat, screening and relaxations of candidate slabs, 4 runs: from 40 s (at most 96 atoms, 1 face) to 2.5 min (at most 200 atoms, 6 faces) on 16 vCPUs (AMD EPYC), summing to 6.6 min.", "Our DFT code, r²SCAN relaxation in a fixed cell, 5 runs (spin-polarised, cell with vacuum): from 83 s (52 atoms, 21 k-points, 7 steps) to 6.4 min (78 atoms, 20 k-points, 6 steps) on 16 vCPUs (AMD EPYC), summing to 16 min.", "Our DFT code, r²SCAN single point, 8 runs (spin-polarised): from 1.7 min (52 atoms, 55 k-points, cell with vacuum) to 8.2 min (78 atoms, 42 k-points, cell with vacuum) on 16 vCPUs, summing to 30 min.", "Together these used 14 vCPU-hours.", "These runs were for 5 cuts of its faces together."]}}